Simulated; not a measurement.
{"formula": "Ca3CdS4", "space_group": "P4/mmm", "property": "effective masses", "method": {"name": "r²SCAN without spin–orbit coupling or phonons, as the bare bands' conductivity masses, averaged over each edge's carriers at 300 K", "program": "The DFT code and BoltzTraP2 26.3.1", "known_error": "In our tests against HSE06 with spin–orbit coupling, r²SCAN's mean masses were 8% off for the electrons of 12 semiconductors and 13% off for the holes of nine, which were mostly too light."}, "notes": ["A carrier's mass is the harmonic mean over directions.", "The distance to the next band is the least at one k-point, among the states within 0.1 eV of the edge.", "Values are capped at 50 mₑ. A heavier mass is only rough, and the interpolation's noise can make it far too light.", "The remaining notes are on the crystal's structure and ground state.", "The gap in r²SCAN is typically 20 to 30% too narrow, by our tests."], "values": {"electron_mass_mₑ": 0.36, "electron_masses_by_direction_mₑ": {"in the ab plane": 0.37, "along c": 0.34}, "electron_density_of_states_mass_mₑ": 0.37, "effective_density_of_conduction_states_at_300_K_per_cm3": 5.7e+18, "conduction_bottom_at": "Γ", "distance_to_the_next_conduction_band_eV": 0.58, "hole_mass_mₑ": 0.6, "hole_masses_by_direction_mₑ": {"in the ab plane": 0.4, "along c": "over 50"}, "hole_density_of_states_mass_mₑ": 2.2, "effective_density_of_valence_states_at_300_K_per_cm3": 8.4e+19, "valence_top_at": "X", "distance_to_the_next_valence_band_eV": 0.4}, "structure": {"cell": {"a": 3.992, "c": 11.254}, "sites": [["Ca", "1a", 0, 0, 0], ["Ca", "2h", 0.5, 0.5, 0.2545], ["Cd", "1b", 0, 0, 0.5], ["S", "1c", 0.5, 0.5, 0], ["S", "1d", 0.5, 0.5, 0.5], ["S", "2g", 0, 0, 0.2549]], "relaxed_in": "r²SCAN", "starting_structure": "a calculated one from the Alexandria database"}, "ground_state": {"method": "r²SCAN", "program": "dft", "energy_above_hull_meV_per_atom": 34, "magnetic_order": "none"}, "notes_on_the_results": {"notes": ["Holes, whose edge lies at X: 0.40 mₑ in the ab plane and over 1000 along c, with a harmonic mean of 0.60. Their density-of-states mass, with all bands and valleys, is 2.23 mₑ. At the edge's own wavevector, the next band lies 0.60 eV lower. Among the states within 0.1 eV of the edge, that vertical distance falls to about 0.40 eV."]}, "run_times": {"this_property": ["r²SCAN single point with band energies (8 atoms, 50 k-points, bands at 44 k-points): 7 s on 4 vCPUs (AMD EPYC).", "r²SCAN single point with band energies, 5 runs (8 atoms, 50 k-points): from 7 s (bands at 251 k-points) to 18 s (bands at 320 k-points) on 16 vCPUs, summing to 53 s.", "BoltzTraP2, band interpolation and Boltzmann transport (8 atoms, 5 bands, 718 irreducible k-points): 23 s on 4 vCPUs (AMD EPYC).", "Together these used 16 vCPU-minutes."]}}